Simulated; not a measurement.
{"formula": "MoN2F5", "space_group": "Immm", "property": "orbital make-up of the electronic states", "method": {"name": "r²SCAN+U+rVV10 (U = 2.7 eV on Mo), with Löwdin's projections of the states", "program": "our DFT code", "known_error": "In our tests on eleven compounds of Cr to Ni, VASP's U, which acts on other orbitals than our DFT code's, gave the d states 1 to 9 points more of the valence edge, in one made the lowest empty state another band's, and moved the d states' centre up by up to 0.4 eV and the anion's p down by up to 0.6 in the five where those were compared, while another choice of orbitals often changes a share by 10 to 60% of itself."}, "notes": ["Our DFT code projects the states on free atoms' orbitals, made orthogonal by Löwdin's method, and our own script averages over energy, so counts and shares are approximate.", "A shell's centre is the mean energy of the middle 80% of its filled states, over all its element's atoms, and its marks are the means around their 10% and 90% points. Its count includes its share of the bonds, so a formally empty shell has one too.", "What a shell has below the lowest energy that is counted, as in the 2s bands of N, O and F, is left out, so its count can be short.", "Energies are from the valence-band top, and states are counted down to −12 eV. A shell may have gaps between its marks, so its centre is a mean and needn't be a level. Weight in a distant band can pull a mark far out, and the centre too.", "The U lowers the filled states of the shell that it acts on and raises the empty ones, so these figures depend on its size.", "The shares of the highest filled and the lowest empty state are means over any states that are degenerate with them. Those within 0.3 eV can differ, since a flatter band nearby can outweigh that state.", "The rest of the states lies in shells that aren't named, such as most elements' outer s, or in no orbital, as between the atoms. Most metals' empty p shells aren't projected on, so their neighbours' counts and shares take in part of that weight.", "The remaining notes are on the crystal's structure and ground state.", "r²SCAN+U+rVV10 can choose the wrong magnetic order, or give one to a crystal that really has none.", "A U can give moments to a compound with one d electron that really has none, as it does the metal SrVO₃, and VO₂, whose ions really pair."], "caution": "The crystal's structure or ground state is in some doubt; see the notes after the results.", "values": {"filled_shells": {"Mo 4d": {"electrons_per_atom": 3.1, "centre_eV": -5.13, "lower_mark_eV": -7.1, "upper_mark_eV": -0.3}, "N 2p": {"electrons_per_atom": 3.0, "centre_eV": -4.08, "lower_mark_eV": -6.0, "upper_mark_eV": -2.7}, "F 2p": {"electrons_per_atom": 5.4, "centre_eV": -4.14, "lower_mark_eV": -6.4, "upper_mark_eV": -2.8}}, "shares_within_0.3_eV_of_the_valence_band_top_percent": {"Mo 4d": 51, "F 2p": 46, "the rest": 2}, "shares_within_0.3_eV_of_the_conduction_band_bottom_percent": {"Mo 4d": 69, "F 2p": 27, "the rest": 3}, "shares_of_the_highest_filled_state_percent": {"Mo 4d": 50, "F 2p": 48, "the rest": 2}, "shares_of_the_lowest_empty_state_percent": {"Mo 4d": 72, "F 2p": 26, "the rest": 2}}, "structure": {"cell": {"a": 4.015, "b": 7.359, "c": 8.681}, "sites": [["Mo", "2a", 0, 0, 0], ["N", "4h", 0, 0.0743, 0.5], ["F", "2b", 0, 0.5, 0.5], ["F", "8l", 0, 0.1715, 0.1548]], "relaxed_in": "r²SCAN+U+rVV10 (U = 2.7 eV on Mo)", "starting_structure": "a calculated one from the Alexandria database"}, "ground_state": {"method": "r²SCAN+U+rVV10", "program": "our DFT code", "energy_above_hull_meV_per_atom": 50, "magnetic_order": "antiferromagnetic"}, "notes_on_the_results": {"notes": ["The remaining notes are on the crystal's structure and ground state.", "The electrons with a U may settle in several states, and this is the lowest that a search found in this cell.", "The gap in r²SCAN+U+rVV10 may be too narrow, but a U on Mo or W can also open a gap in a crystal that is really a metal."]}, "run_times": {"this_property": ["Our DFT code, r²SCAN+U+rVV10 single point with density of states (16 atoms, 100 k-points, 800-point k-mesh for the density of states, spin-polarised): 36 s on 16 vCPUs (AMD EPYC)."]}}